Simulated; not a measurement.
{"formula": "Ni5GaAl4", "space_group": "P4/mmm", "property": "orbital make-up of the electronic states", "method": {"name": "r²SCAN, with Löwdin's projections of the states", "program": "our DFT code", "known_error": "In our tests on 61 crystals, our DFT code and VASP agreed within 0.05 eV on a centre and 1 point on a share nine times in ten, but another choice of orbitals often changes a share by 10 to 60% of itself, and typically moves a centre by 0.1 eV, or by 0.3 for an early metal's d and 0.7 for a metal's p."}, "notes": ["Our DFT code projects the states on free atoms' orbitals, made orthogonal by Löwdin's method, and our own script averages over energy, so counts and shares are approximate.", "A shell's centre is the mean energy of the middle 80% of its filled states, over all its element's atoms, and its marks are the means around their 10% and 90% points. Its count includes its share of the bonds, so a formally empty shell has one too.", "Energies are from the Fermi level, and states are counted down to −12 eV, or −17 for Ga 4s, Ga 4p and Al 3p. A shell may have gaps between its marks, so its centre is a mean and needn't be a level. Weight in a distant band can pull a mark far out, and the centre too.", "Densities of states are of both spins, and are converged to about 5%, except beside narrow peaks and in dips. Those at the Fermi level are averaged over about 0.1 eV, so beside a steep edge they take in its tail.", "The rest of the states lies in shells that aren't named, such as most elements' outer s, or in no orbital, as between the atoms. Most metals' empty p shells aren't projected on, so their neighbours' counts and shares take in part of that weight."], "values": {"filled_shells": {"Ni 3d": {"electrons_per_atom": 9.0, "centre_eV": -2.37, "lower_mark_eV": -4.1, "upper_mark_eV": -1.1}, "Ga 4s": {"electrons_per_atom": 1.1, "centre_eV": -7.91, "lower_mark_eV": -11.1, "upper_mark_eV": -4.4}, "Ga 4p": {"electrons_per_atom": 2.4, "centre_eV": -4.76, "lower_mark_eV": -9.2, "upper_mark_eV": -1.3}, "Al 3p": {"electrons_per_atom": 2.4, "centre_eV": -4.61, "lower_mark_eV": -8.6, "upper_mark_eV": -1.3}}, "states_at_the_fermi_level_per_eV_per_atom": 0.4, "mean_states_per_eV_per_atom_in_ranges_from_the_fermi_level": {"−1.5 to 0 eV": 0.5, "−0.3 to 0 eV": 0.46, "0 to 0.3 eV": 0.36, "0 to 1.5 eV": 0.25}, "shares_at_the_fermi_level_percent": {"Ni 3d": 58, "Al 3p": 23, "Ga 4p": 6, "Ga 4s": 1, "the rest": 12}, "states_at_the_fermi_level_per_eV_per_atom_of_its_element": {"Ni 3d": 0.46, "Ga 4s": 0.049, "Ga 4p": 0.24, "Al 3p": 0.23}}, "structure": {"cell": {"a": 2.87, "c": 14.293}, "sites": [["Ni", "1a", 0, 0, 0], ["Ni", "2g", 0, 0, 0.1998], ["Ni", "2g", 0, 0, 0.3994], ["Ga", "1d", 0.5, 0.5, 0.5], ["Al", "2h", 0.5, 0.5, 0.0999], ["Al", "2h", 0.5, 0.5, 0.2995]], "relaxed_in": "r²SCAN", "starting_structure": "a calculated one from the Alexandria database"}, "ground_state": {"method": "r²SCAN", "program": "our DFT code", "energy_above_hull_meV_per_atom": 6, "magnetic_order": "none"}, "notes_on_the_results": {"notes": ["Within 1.5 eV of the Fermi level the density of states, per eV and atom and averaged over about 0.1 eV, is highest (1.02) at −0.60 eV. It stays above half of that from −0.72 to −0.28 eV. Within 1.5 eV of the Fermi level it is lowest (0.15) at the upper end of that range."]}, "run_times": {"this_property": ["Our DFT code, r²SCAN single point with density of states (10 atoms, 432 k-points, 2,645-point k-mesh for the density of states): 17 s on 16 vCPUs (AMD EPYC)."]}}